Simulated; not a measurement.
{"formula": "Mn3W(PO4)6", "space_group": "R3", "property": "band gap and magnetic moments under pressure", "method": {"name": "r²SCAN+U (U = 1.7 eV on Mn and 3 eV on W), from cells of slightly less and more volume with the shape and atoms relaxed, at 0 K", "program": "dft", "known_error": "In our tests of r²SCAN on nine mostly stiff crystals without moments, the gap's dE/d ln V was on average 1.0 eV from the measured one and its dE/dP 7 meV per GPa, though a soft crystal's error per GPa can be many times that, and those tests say nothing of a magnet's slopes."}, "notes": ["The slopes leave out spin–orbit coupling, which can change them.", "The remaining notes are on the crystal's structure and ground state.", "In our tests on oxides, the gap in r²SCAN with a U missed measured ones by 0.5 eV on average, and was about as often too wide as too narrow.", "r²SCAN+U can choose the wrong magnetic order, or give one to a crystal that really has none."], "caution": "The crystal's structure or ground state is in some doubt; see the notes after the results.", "structure": {"cell": {"a": 8.169, "c": 21.619}, "sites": [["Mn", "3a", 0, 0, 0], ["Mn", "3a", 0, 0, 0.2124], ["Mn", "3a", 0, 0, 0.5078], ["W", "3a", 0, 0, 0.7193], ["P", "9b", 0.0037, 0.291, 0.6057], ["P", "9b", 0.0099, 0.7302, 0.1107], ["O", "9b", -0.0149, 0.8045, 0.7693], ["O", "9b", 0.0845, 0.2202, 0.2617], ["O", "9b", 0.0854, 0.218, 0.556], ["O", "9b", 0.0125, 0.817, 0.0485], ["O", "9b", 0.1468, 0.4766, 0.3342], ["O", "9b", 0.1999, 0.7469, 0.8292], ["O", "9b", 0.1401, 0.5001, 0.6137], ["O", "9b", 0.2034, 0.7558, 0.1234]], "relaxed_in": "r²SCAN+U (U = 1.7 eV on Mn and 3 eV on W)", "starting_structure": "a calculated one from the Materials Project"}, "values": {"gap_slope_with_pressure_meV_per_GPa": 87.3, "gap_slope_with_log_volume_eV": -6.36, "least_direct_gap_slope_with_log_volume_eV": -6.45, "log_moment_slope_with_log_volume": 0.19, "hydrostatic_bulk_modulus_GPa": 72.8}, "ground_state": {"method": "r²SCAN+U", "program": "dft", "energy_above_hull_meV_per_atom": 10, "band_gap_eV": 2.05, "band_gap_with_spin_orbit_eV": 2.05, "magnetic_order": "ferrimagnetic"}, "notes_on_the_results": {"notes": ["With 2% less and more volume (steps of 0.02 in ln V), and the shape and atoms relaxed, in the same magnetic order, the pressure changes by +1.51 and −1.40 GPa, which is a bulk modulus of 72.8 GPa. Each 1% of volume changes a by 0.30% and c by 0.39%.", "The r²SCAN+U gap changes by +123 meV when squeezed and by −131 meV when stretched, so dE/d ln V is −6.36 eV and dE/dP is 87.3 meV per GPa.", "The least direct gap changes by +125 meV when squeezed and by −133 meV when stretched, so its dE/d ln V is −6.45 eV and its dE/dP is 88.6 meV per GPa.", "The integral of the spin density's size, which is 0.30 μB per atom, changes by −0.37% when squeezed and by +0.39% when stretched, so d ln m/d ln V is 0.19. The net moment doesn't change.", "The remaining notes are on the crystal's structure and ground state.", "The crystal's relaxation moved far from the starting structure."]}, "run_times": {"this_property": ["r²SCAN+U relaxation in a fixed cell, 5 runs (34 atoms, 98 k-points, spin-polarised): from 32 s (4 steps) to 2.1 min (7 steps) on 16 vCPUs, summing to 6.6 min.", "r²SCAN+U single point with band energies, 3 runs (34 atoms, 98 k-points, spin-polarised): from 31 s (bands at 17 k-points) to 46 s (bands at 18 k-points) on 16 vCPUs (Intel Xeon), summing to 1.9 min.", "Together these used 2.3 vCPU-hours."]}}